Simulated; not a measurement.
{"formula": "Sr2Bi2O5", "space_group": "P2_1/m", "property": "point defect", "of": {"defect": "Ce on Bi's site", "site": ["Bi", "2e", 0.617, 0.25, 0.0364]}, "method": {"name": "r²SCAN supercell at one k-point, searched from several starting structures in PBEsol, corrected for its size, and set against HSE06's band edges", "program": "VASP 6.6.1, with our DFT code for the band edges and the permittivity, and pydefect 0.10.1 for the correction", "known_error": "Levels of a 4f shell weren't checked against measurement, but in r²SCAN Eu's lay 1.1 and 2.9 eV nearer the valence band, in two crystals, than an empirical model of spectra puts them; formation energies were 0.5 eV off for Schottky and Frenkel pairs, nearly all in halides, and a like calculation of neutral oxygen vacancies was 0.8 eV off."}, "notes": ["Charges from +1 to −1 were calculated, in a supercell of 54 atoms whose images lie 9.7 Å apart. There, at one mean-value k-point, away from Γ, VASP relaxed nine defect structures with PBEsol, and then, with r²SCAN, the best at each charge that the defect held. A relaxation stops, often at its first step in the second functional, once it is predicted to gain under 4 meV more in the first or 8 meV in the second, and that gain is counted. One that runs out of steps may have up to 50 meV left. The size correction (after Kumagai and Oba) uses a static permittivity of 8.6 to 10.5 by axis. Of two sites it is on the one that is lowest at a charge of +1, by 0.05 eV in PBEsol. Its other charges were started only there, and on another site its levels may differ.", "Only the nearest neighbours are listed, so longer bonds may be left out. In such a compound of Bi, HSE06's gap may be too wide as well as too narrow, and the levels' depths err with it. The edges' error also passes into the formation energies of charged states, and of those with a shallow or localised carrier."], "caution": "Some of these results are doubtful; see the notes after them.", "values": {"host_band_gap_eV": 3.21, "stable_charges": [1, 0], "further_charges_may_be_stable": true, "transition_levels": [{"charges": "+1/0", "above_valence_band_eV": null, "below_conduction_band_eV": null}], "formation_energy_with_fermi_level_at_valence_band_top_eV": {"+1": -0.68, "0": null}, "formation_energy_with_fermi_level_in_mid_gap_eV": null, "growth_for_these_energies": {"favours_the_defect": "most", "chemical_potentials_from_elements_at_0_K_eV": {"Ce": -6.5, "Bi": 0.0}, "in_equilibrium_with": ["elemental Bi", "solid CeO₂ from the Materials Project", "solid Sr₂CeO₄ from the Materials Project"]}, "unpaired_electrons": {"+1": 0, "0": 1}}, "structure": {"cell": {"a": 7.433, "b": 6.186, "c": 7.666, "beta": 104.49}, "sites": [["Sr", "2e", 0.1058, 0.25, 0.1495], ["Sr", "2e", 0.1325, 0.25, 0.6579], ["Bi", "2e", 0.617, 0.25, 0.0364], ["Bi", "2e", 0.6333, 0.25, 0.5256], ["O", "2e", 0.5162, 0.25, 0.7518], ["O", "4f", 0.1719, 0.5106, 0.4091], ["O", "4f", 0.1865, 0.5106, 0.9276]], "relaxed_in": "r²SCAN", "starting_structure": "a calculated one from the Materials Project"}, "ground_state": {"method": "r²SCAN", "program": "our DFT code", "energy_above_hull_meV_per_atom": 0, "magnetic_order": "none"}, "notes_on_the_results": {"notes": ["Aligned by the mean electrostatic potential, HSE06's valence-band top lies 0.42 eV below r²SCAN's, and its conduction-band bottom 0.13 eV above r²SCAN's, whose gap is 2.66 eV with the supercell's settings. These values leave out spin–orbit coupling, which narrows the ground state's gap by 0.06 eV. Unless it is said below, a deep level stays put while those edges move, so its depth changes by that edge's shift.", "It isn't known whether the defect can turn negative.", "At a charge of +1, it has 5 O at 2.08 to 2.44 Å, where Bi had 3 O at 2.05 to 2.12 Å, and lies 0.4 Å off the site, and 2 O atoms have moved 0.7 to 0.8 Å towards the defect's site. At a charge of 0 the defect has the localised electron. 100% of its orbital is on one Ce. The Ce's 5 bonds to O, of 2.08 to 2.44 Å, lengthen by between 0.06 and 0.26 Å.", "The following capture's numbers are only for information, and aren't settled, since the energy of one of its two charges isn't. At a charge of 0 the defect can capture a hole from the valence-band top, which frees 1.46 eV. The atoms then move, by 2.7 amu^½ Å in mass-weighted distance, and give 0.73 eV to phonons, so the emission peaks at 0.74 eV. Of that relaxation, 0.27 eV is the correction for the cell's size, mostly for the ions' polarisation beyond it. The motion and its forces are only those within the cell. By the forces that set off that motion, the phonons' mean energy is 60 meV, and so the Huang–Rhys factor is 12. That makes the band 0.49 eV wide at half its height in the cold, and 0.54 eV at 300 K. The two states' parabolas cross 0.19 eV up, which is the classical barrier to capture without light. Any error in HSE06's gap passes into these energies.", "Where Ce has a partly filled d or f shell, its levels are less sure, since r²SCAN misplaces such a shell. Spin–orbit coupling is left out, though it is strong in the f shell of Ce. At a charge of −1 the extra electrons spread widely from each of the search's usual starting structures that settled in PBEsol, whose conduction band lies too low. So three distorted starting structures were relaxed again at a k-point where that band lies 0.32 eV higher. None gave a settled structure with those electrons localised in the gap. A DX centre isn't ruled out.", "At a charge of 0 the electron settles deeply on Ce, whose empty levels r²SCAN may put far too low, so that charge's energy and levels aren't settled.", "These numbers aren't settled, and are only for information. With the Fermi level at the valence-band top, the formation energy came out at 0.78 eV at a charge of 0. A localised carrier's energy is from an orbital of the distorted cell without it, and moves with its band edge from r²SCAN to HSE06. Counted from the valence-band top, the runs put the level (+1/0) at 1.46 eV. In mid-gap the formation energy came out at 0.78 eV.", "O₂ is taken as no richer than at 1000 K and 1 bar, and all else is at 0 K. With the Fermi level less than 0.68 eV above the valence-band top its energy is below zero, so it would form until it had pushed the Fermi level back.", "The remaining notes are on the crystal's structure and ground state.", "Without spin–orbit coupling, a wide gap in r²SCAN of an oxide of Bi is typically within about 10% of the measured edge of absorption."]}, "run_times": {"this_property": ["Our DFT code, r²SCAN single point (18 atoms, 24 k-points): 19 s on 4 vCPUs (Intel Xeon Platinum 8259CL).", "Our DFT code, HSE06 single point with band energies (18 atoms, 24 k-points, bands at 3 k-points): 1.8 min on 16 vCPUs (AMD EPYC).", "Our DFT code, r²SCAN single point with band energies (18 atoms, 75 k-points, bands at 4 k-points): 19 s on 4 vCPUs (AMD EPYC).", "Our DFT code, r²SCAN DFPT Γ-point phonons, permittivity and Born charges with their ground state (18 atoms, 48 k-points, further k-points of its own for the field's response): 92 s on 16 vCPUs (AMD EPYC).", "pydefect, finite-size charge corrections, 15 runs: 2 to 3 s each on 4 vCPUs, summing to 34 s.", "Its runs, timed or not, include those on the perfect crystal, and any on an element, but not those behind its hull of competing phases."]}}